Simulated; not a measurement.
{"material": "amorphous Al₈₆Hf₇Si₇ oxide", "nominal_atomic_percent": {"Al": 33.46, "Hf": 2.72, "O": 61.09, "Si": 2.72}, "how_its_cells_were_made": "The learned potential PET-MAD-S 1.6 cooled 6 melts of about 102 atoms (starting temperature 3000 to 3500 K) at 67 to 78 K/ps, with its pressure corrected to DFT's, to 45% of their starting temperature, and then to 300 K in a few ps. VASP, in r²SCAN+rVV10 without spin, then relaxed each glass's atoms and volume at 0 K. Springs kept the hot anions from pairing. So fast a quench leaves more disorder than a real glass has, and the composition may really crystallise or unmix.", "cells": 6, "density": {"method": "The volume that VASP's r²SCAN+rVV10 gave after the learned potential's quench.", "known_error": "It was 4% from the measured density (root mean square) in 45 oxide glasses and dense films.", "g_per_cm3": 3.73}, "thermal_conductivity": {"method": "Calculated by the harmonic theory of Allen and Feldman, in r²SCAN+rVV10 without spin, by our plane-wave PAW DFT code. That relaxed each cell's atoms again at its volume, to 0.003 eV/Å, and found its force constants by perturbation theory, at 500 eV and Γ. They were interpolated to 4×4×4 wavevectors, with the long-ranged forces of the Born charges. A mode's diffusivity sums its couplings to the others by the heat flux, and we gave that sum's delta function a Gaussian's standard deviation of 1.4 to 1.5 meV, which is four spacings of the lower half of the modes. The modes have Bose–Einstein statistics, and the structure is frozen at every temperature. Anharmonicity, the long free paths of sound waves, any electrons' heat and a film's interfaces are left out.", "known_error": "It usually reads low, and it failed its check on films. For about 55 bulk oxide glasses at room temperature, it gave a median 0.8 of the measured value, and 0.65 to 1.1 for eight in ten. About a quarter of those were measured as diffusivities, which we multiplied by our own heat capacities. For 19 oxide and nitride films the median was 0.8 too, but that range was 0.5 to 1.6, and it predicted the changes between one laboratory's films no better than assuming none. In–Zn and In–Ga–Zn oxides read 0.45 to 0.75, and no oxide of Hf or Zr could be checked. Other temperatures are nearly unchecked, and the cold values can be much lower still, as Si₃N₄'s was at 100 K.", "numerical_tests": "In tests on three to fourteen oxide cells each, other k-points, a higher cutoff or HSE06 moved the value at 300 K by under 2%. Twice the atoms moved Al₂O₃'s by 2%, and SiO₂'s by −1 ± 8%. VASP's force constants, with our own sum, agreed within 3% in two cells.", "cautions": ["Some of these results are doubtful; see the notes after them."], "at_300_k_w_per_m_k": 1.35, "its_standard_error_over_the_cells": 0.03, "by_cell_at_300_k_w_per_m_k": {"1": 1.42, "2": 1.4, "3": 1.38, "4": 1.3, "5": 1.24, "6": 1.36}, "thermal_diffusivity_at_300_k_mm2_per_s": 0.545, "by_temperature_w_per_m_k": {"100 K": 0.49, "150 K": 0.795, "200 K": 1.04, "250 K": 1.22, "300 K": 1.35, "400 K": 1.52, "500 K": 1.62, "600 K": 1.68}, "notes_on_the_results": {"cautions": ["In cell 1, halving or doubling the Gaussian changes the value at 100 K by 11%."]}}, "minimum_thermal_conductivity": {"method": "Cahill and Pohl's formula, for comparison, with the speeds of sound from Voigt's averages of VASP's r²SCAN+rVV10 elastic constants. For those a learned potential proposed how the ions follow a strain.", "known_error": "For about 75 oxides and nitrides, the value at 300 K was a median 1.0 times the measured one, and 0.7 to 1.6 for eight in ten. Such cells' Young's moduli average about a fifth under the measured ones, so the speeds are probably a tenth low.", "longitudinal_and_transverse_speeds_km_per_s": [7.29, 4.0], "at_300_k_w_per_m_k": 1.4, "at_high_temperature_w_per_m_k": 1.7}, "thermodynamics": {"method": "Our harmonic sums over the same r²SCAN+rVV10 modes of our DFT code, at constant volume.", "known_error": "They weren't checked against measurements. They leave out anharmonicity, expansion, the glass transition and the configurational entropy.", "heat_capacity_j_per_g_k": {"100 K": 0.192, "150 K": 0.339, "200 K": 0.47, "250 K": 0.578, "300 K": 0.663, "400 K": 0.782, "500 K": 0.855, "600 K": 0.9}, "vibrational_entropy_at_300_k_j_per_k_and_mole_of_atoms": 13.4, "zero_point_energy_mev_per_atom": 90.6}, "vibrations": {"method": "Our sums over the same harmonic r²SCAN+rVV10 modes and Allen–Feldman diffusivities of our DFT code, with the cells pooled. A participation ratio is 1 where all atoms share a mode's energy equally.", "known_error": "They weren't checked against measurements. In four cells of various glasses, VASP's wavenumbers agreed within about 5 cm⁻¹ (root mean square). So small a cell describes the lowest band poorly, and overstates a localised mode's participation ratio.", "columns": ["per cent of the modes", "their mean diffusivity in mm²/s", "per cent of the conductivity at 300 K", "their mean participation ratio at Γ", "per cent of the infrared intensity at Γ, by the Born charges of every cell"], "by_wavenumber_per_cm": {"0 to 100": [2.9, 1.0, 8.2, 0.17, 0.6], "100 to 200": [10.2, 0.662, 18.4, 0.4, 2.3], "200 to 300": [14.3, 0.634, 22.9, 0.49, 5.0], "300 to 400": [14.7, 0.576, 19.2, 0.48, 10.0], "400 to 500": [12.5, 0.518, 12.7, 0.48, 12.4], "500 to 600": [12.0, 0.446, 8.9, 0.43, 16.3], "600 to 700": [10.8, 0.33, 4.8, 0.38, 18.5], "700 to 800": [9.0, 0.27, 2.6, 0.3, 16.4], "800 to 900": [7.5, 0.259, 1.6, 0.22, 10.4], "900 to 1000": [4.3, 0.203, 0.6, 0.12, 4.3], "1000 to 1100": [1.3, 0.12, 0.1, 0.04, 2.6], "1100 to 1200": [0.4, 0.088, 0.0, 0.03, 1.2], "1200 to 1300": [0.1, 0.019, 0.0, 0.02, 0.2]}}, "dielectric_response": {"method": "Perturbation theory in r²SCAN+rVV10 by our DFT code, on a shifted 2×2×2 mesh, with the ions' part from the harmonic modes at Γ. One soft mode can dominate that part in a cell, so these are medians over every cell.", "known_error": "These weren't themselves checked against measurements. In 356 oxide cells both constants were a median 2% above those of a method in VASP, whose static constant erred by about 25% against measured oxides. That one was 1.6 to 1.8 times too high for five of nine films with much La or Zr, and only 0.4 to 0.6 of the four highest measured constants, those of Nb₂O₅, SrTa₂O₆, LaLuO₃ and a bismuth borate.", "electronic_dielectric_constant": 2.91, "static_dielectric_constant": 9.45, "mean_born_charges_e": {"Al": 2.81, "Hf": 4.47, "O": -1.88, "Si": 3.26}}, "run_times": ["r²SCAN+rVV10 relaxation, perturbation theory with a field and Allen–Feldman sums in our DFT code, 6 runs (100 to 103 atoms): 241 to 457 s each on 16 vCPUs (AMD EPYC)."]}